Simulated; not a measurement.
{"formula": "Eu2MgWO6", "space_group": "I4/m", "property": "relaxed structure and formation energy", "method": {"name": "r²SCAN", "program": "dft", "known_error": "On oxides and halides in our tests, it missed measured formation enthalpies by 0.07 eV per atom and volumes by 1% on average. Its competing phases and elements may have used any of our builds. Put on one zero, their energies agreed within 0.13 meV per atom in nine of ten, but about one magnetic run in fifty ended in another state."}, "notes": ["A learned potential took the relaxation's first steps, and DFT finished it. No distortion of lower symmetry was looked for, except any that an order of spins or orbitals brings, so the crystal may be unstable against one.", "The values with spin–orbit coupling rest on a further run, with no atom moved and the spins started along c. All the others leave it out.", "The hull is built from a list of measured and predicted phases of these elements, in the same method. Most of those were relaxed by a learned potential and then loosely by DFT, which in a few left the potential's cell as it was.", "In our tests the cohesive energies of 22 transition metals missed by 0.4 eV per atom on average, and a compound carries its elements' errors in proportion.", "A label such as O1 counts that element's sites, in the structure's order.", "r²SCAN can make the volume of a compound of divalent Eu 5% too small.", "With spin–orbit coupling a gap in r²SCAN is usually too narrow, so it needn't be nearer the real one than the gap without.", "r²SCAN can choose the wrong magnetic order, or give one to a crystal that really has none."], "structure": {"cell": {"a": 5.526, "c": 7.971}, "sites": [["Eu", "4d", 0, 0.5, 0.25], ["Mg", "2a", 0, 0, 0], ["W", "2b", 0, 0, 0.5], ["O", "4e", 0, 0, 0.2569], ["O", "8h", 0.2087, 0.307, 0]], "relaxed_in": "r²SCAN", "before_relaxation": {"source": "a calculated one from the Open Quantum Materials Database", "space_group": "I4/m", "cell": {"a": 5.457, "c": 7.888}, "sites": [["Eu", "4d", 0, 0.5, 0.25], ["Mg", "2a", 0, 0, 0], ["W", "2b", 0, 0, 0.5], ["O", "4e", 0, 0, 0.2556], ["O", "8h", 0.2012, 0.3128, 0]]}}, "values": {"formation_energy_eV_per_atom": -3.003, "energy_above_hull_meV_per_atom": 5, "cohesive_energy_eV_per_atom": 6.11, "band_gap_eV": 0.25, "gap_is_direct": true, "least_direct_gap_eV": 0.25, "density_g_per_cm3": 8.3, "volume_Å3_per_atom": 12.17, "magnetic_order": "ferromagnetic", "kind_of_order_is_decided_in_this_method": true, "net_moment_μB_per_formula_unit": 14.0, "formation_energy_with_spin_orbit_eV_per_atom": -2.998, "band_gap_with_spin_orbit_eV": 0.0, "dimensions_of_bonding": 3, "is_polar": false, "nearest_neighbours_Å": {"W–O": 1.93, "Mg–O": 2.05, "Eu–O": 2.54}, "neighbours": {"Eu": "12 O (4 at 2.54, 4 at 2.76 and 4 at 3.07 Å) [distorted EuO₁₂ cuboctahedron]", "Mg": "6 O at 2.05 Å [MgO₆ octahedron]", "W": "6 O (4 at 1.93 and 2 at 1.94 Å) [WO₆ octahedron]", "O1": "1 W at 1.94 Å, 1 Mg at 2.05 Å and 4 Eu at 2.76 Å", "O2": "1 W at 1.93 Å, 1 Mg at 2.05 Å and 4 Eu (2 at 2.54 and 2 at 3.07 Å)"}, "shortest_distances_of_other_pairs_Å": {"Eu–Mg": 3.41, "Eu–W": 3.41, "Eu–Eu": 3.91, "Mg–W": 3.91}, "lowest_mixture_of_other_formulas": [{"formula": "Eu7W4O19", "space_group": "C2/m", "share_of_atoms": 0.6, "formation_energy_eV_per_atom": -2.938, "structure_is_by_analogy": true}, {"formula": "MgO", "space_group": "Fm-3m", "share_of_atoms": 0.2, "formation_energy_eV_per_atom": -2.973, "structure_is_from": "the Materials Project"}, {"formula": "Eu3WO6", "space_group": "R-3", "share_of_atoms": 0.2, "formation_energy_eV_per_atom": -2.995, "structure_is_by_analogy": true}], "energy_above_that_mixture_meV_per_atom": -46}, "notes_on_the_results": {"notes": ["Through its 12 O, Eu shares faces with 6 Eu, 4 Mg and 4 W, and corners with 12 Eu. Through its 6 O, Mg shares faces with 8 Eu, and corners with 6 W. Through its 6 O, W shares faces with 8 Eu, and corners with 6 Mg.", "The formation energy is relative to distorted bcc Eu (antiferromagnetic in r²SCAN), hcp Mg, bcc W and O₂ molecules.", "The crystal lies 5 meV per atom above another structure of this formula, one built by analogy with a form of Ca₂MgWO₆, in space group P2_1/c. That structure has a formation energy of −3.008 eV per atom and 12.2 Å³ per atom, and is listed with 20 atoms in its primitive cell. On its own mesh of k-points, that structure's gap is 0.2 eV in r²SCAN (a full calculation may find another magnetic order, and a gap that differs by about 1 eV).", "The relaxed crystal is itself among the listed phases, one built by analogy with a form of Sr₂MgWO₆.", "The band gap is direct, at Γ. Both edges of the gap belong to the majority spin. r²SCAN puts europium's filled 4f states too high, so the real gap may be much wider than r²SCAN's.", "With spin–orbit coupling it has no gap, as the valence and conduction bands, of both spins together, touch."]}, "run_times": {"relaxation_and_ground_state": ["The learned potential PET-OMat, first guess at the structure, which DFT may not use (10 atoms): 9 s on 4 vCPUs (Intel Xeon).", "r²SCAN single point, 9 runs (spin-polarised): from 7 s (10 atoms, 6×6×6 k-mesh, light settings) to 49 s (10 atoms, 400 k-points) on 4 vCPUs, summing to 3.2 min.", "r²SCAN single point, 7 runs (spin-polarised): from 7 s (20 atoms, 72 k-points, light settings) to 69 s (40 atoms, 100 k-points) on 16 vCPUs, summing to 2.9 min.", "r²SCAN relaxation (10 atoms, 144 k-points, spin-polarised, 5 steps): 13 s on 16 vCPUs (Intel Xeon).", "r²SCAN single point with band energies (10 atoms, 400 k-points, bands at 149 k-points, spin-polarised): 21 s on 16 vCPUs (Intel Xeon).", "r²SCAN single point with band energies, 2 runs (10 atoms, spin-polarised): 7 s (5×5×5 k-mesh, bands at 11 k-points) and 10 s (400 k-points, bands at 3 k-points) on 4 vCPUs (AMD EPYC).", "r²SCAN+SOC single point with band energies (10 atoms, 5×5×5 k-mesh, bands at 11 k-points): 15 s on 16 vCPUs (Intel Xeon).", "Together these used 74 vCPU-minutes."]}}